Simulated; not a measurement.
{"formula": "USi3", "space_group": "Pm-3m", "property": "relaxed structure and ground state", "method": {"name": "revPBE+D3", "program": "dft", "in_general": "The crystal is relaxed with density functional theory in a plane-wave PAW code, using revPBE+D3, with spin. That is revPBE, a GGA functional, with the D3(BJ) correction for dispersion forces. DFT starts from a learned potential's guess (PET-MAD or PET-OMat) where that lies near the starting structure, and from the starting structure too where the guess goes far. A few collinear magnetic orders are tried wherever a moment survives, and the relaxation keeps the starting symmetry unless such an order lowers it. All this is at 0 K, for perfectly ordered crystals, without zero-point energy, spin–orbit coupling or a Hubbard U.", "caveats": ["Spin–orbit coupling, which is left out, splits the 5f bands of uranium, and DFT can miss strong correlation in them, so the real states at the Fermi level may be quite different."]}, "notes": ["Uranium has no stable isotope, so this crystal is radioactive."], "structure": {"cell": {"a": 3.941}, "sites": [["U", "1a", 0, 0, 0], ["Si", "3c", 0, 0.5, 0.5]], "relaxed_in": "revPBE+D3", "starting_structure": "a measured one from the Crystallography Open Database", "before_relaxation": {"space_group": "Pm-3m", "cell": {"a": 4.036}, "sites": [["U", "1a", 0, 0, 0], ["Si", "3c", 0, 0.5, 0.5]]}}, "values": {"volume_Å3_per_atom": 15.3, "density_g_per_cm3": 8.75, "formation_energy_eV_per_atom": -0.54, "band_gap_eV": 0.0, "magnetic_order": "none"}, "measured": ["Measured at an unlisted temperature: a = 4.036 Å (Fiz.-Khim. Splavov Tugoplavkikh Soedin. Toriem Uranom, page 123, 1972; COD 1539619). The relaxed volume is 6.9% smaller."], "notes_on_the_results": {"notes": ["Relaxed USi₃: space group Pm-3m, 4 atoms in the primitive cell, 15.30 Å³ per atom, 8.75 g/cm³", "Neighbours: U has 12 Si at 2.79 Å [cuboctahedron]. Si has 4 U at 2.79 Å and 8 Si at 2.79 Å [cuboctahedron]. The shortest U–U distance is 3.94 Å.", "Formation energy: −0.540 eV per atom, from α-U (space group Cmcm) and Si (space group Fd-3m).", "Magnetism: no moments. No lower state came from starting with parallel or opposed spins.", "Band gap (revPBE+D3): none, so it is a metal. The density of states at the Fermi level, averaged over about 0.1 eV, is 0.73 per eV per atom. Spin–orbit coupling, which is left out, splits the 5f bands of uranium, and DFT can miss strong correlation in them, so the real states at the Fermi level may be quite different."]}, "run_times": {"this_calculation": ["revPBE+D3 single point, 9 runs: from 1 s (4 atoms, 500 k-points, light settings) to 14 s (8 atoms, 432 k-points, spin-polarised, light settings) on 4 vCPUs (Intel Xeon), summing to 45 s.", "revPBE+D3 relaxation, 2 runs (4 atoms): 8 s (3,456 k-points, 2 steps) and 9 s (686 k-points, 6 steps) on 4 vCPUs (Intel Xeon).", "revPBE+D3 single point with band energies (4 atoms, 686 k-points, bands at 140 k-points): 3 s on 4 vCPUs (Intel Xeon).", "s-dftd3, D3 dispersion energies at several volumes (4 atoms): 1 s on 4 vCPUs (AMD EPYC).", "Together these used 4.4 vCPU-minutes."]}}